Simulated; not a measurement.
{"formula": "AlP", "space_group": "F-43m", "property": "relaxed structure and ground state", "method": {"name": "PBE+D3", "program": "dft", "in_general": "The crystal is relaxed with density functional theory in a plane-wave PAW code, using PBE+D3, with spin. That is PBE, a GGA functional, with the D3(BJ) correction for dispersion forces. DFT starts from a learned potential's guess (PET-MAD or PET-OMat) where that lies near the starting structure, and from the starting structure too where the guess goes far. A few collinear magnetic orders are tried wherever a moment survives, and the relaxation keeps the starting symmetry unless such an order lowers it. All this is at 0 K, for perfectly ordered crystals, without zero-point energy, spin–orbit coupling or a Hubbard U."}, "structure": {"cell": {"a": 5.453}, "sites": [["Al", "4a", 0, 0, 0], ["P", "4c", 0.25, 0.25, 0.25]], "relaxed_in": "PBE+D3", "starting_structure": "a measured one from the Crystallography Open Database", "before_relaxation": {"space_group": "F-43m", "cell": {"a": 5.451}, "sites": [["Al", "4a", 0, 0, 0], ["P", "4c", 0.25, 0.25, 0.25]]}}, "values": {"volume_Å3_per_atom": 20.27, "density_g_per_cm3": 2.37, "formation_energy_eV_per_atom": -0.584, "band_gap_eV": 1.57, "least_direct_gap_eV": 3.34, "magnetic_order": "none"}, "measured": ["Measured at an unlisted temperature: a = 5.451 Å (Wyckoff, Crystal Structures, volume 1, 1963; COD 9008831). That cell is probably in the old kX units, and so may be 0.2% too short. The relaxed volume is 0.1% larger."], "notes_on_the_results": {"notes": ["Relaxed AlP: space group F-43m, 2 atoms in the primitive cell, 20.27 Å³ per atom, 2.37 g/cm³", "Neighbours: Al has 4 P at 2.36 Å [AlP₄ tetrahedron]. P has 4 Al at 2.36 Å. The shortest Al–Al distance is 3.86 Å.", "Formation energy: −0.584 eV per atom, from fcc Al (space group Fm-3m) and black P (space group Cmce; measured enthalpies start from red P or else from white P, which lies higher).", "Magnetism: no moments survive from a start with parallel spins.", "Band gap (PBE+D3): 1.57 eV, indirect, from Γ to X. The least direct gap is 3.34 eV, at Γ."]}, "run_times": {"this_calculation": ["The learned potential PET-MAD, first guess at the structure, which DFT may not use (2 atoms): 13 s on 4 vCPUs (AMD EPYC).", "PBE+D3 single point, 2 runs (2 atoms): 1 s (6×6×6 k-mesh, spin-polarised) and 1 s (1,024 k-points) on 4 vCPUs (Intel Xeon).", "PBE+D3 relaxation (2 atoms, 6×6×6 k-mesh, 4 steps): 1 s on 4 vCPUs (Intel Xeon).", "PBE+D3 single point with band energies, 4 runs (2 atoms, 6×6×6 k-mesh): from 1 s (bands at 68 k-points) to 1 s (bands at 11 k-points) on 4 vCPUs (Intel Xeon), summing to 4 s.", "s-dftd3, D3 dispersion energies at several volumes (2 atoms): 1 s on 4 vCPUs (AMD EPYC).", "Together these used 84 vCPU-seconds."]}}